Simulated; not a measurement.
{"formula": "Sr2AgZn", "space_group": "P2_1/m", "property": "plasma frequency and Fermi velocity", "method": {"name": "r²SCAN", "program": "The DFT code and BoltzTraP2 26.3.1", "known_error": "In our tests on 28 metals, its plasma frequencies missed the measured ones by 13% in the median and were mostly too high, most of all in the magnets Fe and FeSn, at 1.7 and 2.6 times the measured."}, "notes": ["BoltzTraP2 interpolated the bands from 1660 irreducible k-points. The sums over the Fermi surface are at 300 K, without spin–orbit coupling. The plasma frequency is Drude's, unscreened. All electrons are taken to have one mean free path λ, which isn't calculated. Correlations that make electrons heavier are left out."], "structure": {"cell": {"a": 6.373, "b": 4.618, "c": 9.112, "beta": 109.29}, "sites": [["Sr", "2e", 0.2126, 0.25, 0.4294], ["Sr", "2e", 0.7136, 0.25, 0.9286], ["Ag", "2e", 0.1616, 0.25, 0.7801], ["Zn", "2e", 0.6585, 0.25, 0.2799]], "relaxed_in": "r²SCAN", "starting_structure": "a calculated one from the Alexandria database"}, "values": {"plasma_frequency_eV": 3.67, "rms_fermi_velocity_1e5_m_per_s": 5.01, "resistivity_times_mean_free_path_1e-16_ohm_m2": 20.6, "lowest_plasma_frequency_eV": 2.82, "highest_plasma_frequency_eV": 4.55, "resistivity_times_mean_free_path_along_best_axis_1e-16_ohm_m2": 14.7, "resistivity_times_mean_free_path_along_worst_axis_1e-16_ohm_m2": 31.1}, "ground_state": {"method": "r²SCAN", "program": "dft", "energy_above_hull_meV_per_atom": 6, "magnetic_order": "none"}, "notes_on_the_results": {"notes": ["The plasma frequency is 4.55 eV along b, 3.44 at 2° from [101] and 2.82 at 19° from [10−1], with a root mean square of 3.67. On their own k-mesh, these sums have 0.65 states per eV and atom at the Fermi level.", "The resistivity times λ is 14.7 × 10⁻¹⁶ Ω m² along b, 22.2 at 6° from [101] and 31.1 at 15° from [10−1], with a harmonic mean of 20.6."]}, "run_times": {"this_property": ["r²SCAN single point with band energies, 8 runs (8 atoms, 180 k-points): from 11 s (bands at 248 k-points) to 22 s (bands at 830 k-points) on 16 vCPUs (AMD EPYC), summing to 2.3 min.", "BoltzTraP2, band interpolation and Boltzmann transport, 4 runs (8 atoms, 6 bands): from 4 s (92 irreducible k-points) to 13 s (1,660 irreducible k-points) on 4 vCPUs (AMD EPYC), summing to 28 s.", "Together these used 38 vCPU-minutes."]}}